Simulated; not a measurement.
{"formula": "HoPS", "space_group": "Pnma", "property": "band gap under pressure", "method": {"name": "r²SCAN, from cells of slightly less and more volume with the shape and atoms relaxed, at 0 K", "program": "our DFT code", "known_error": "In our tests of r²SCAN on nine mostly stiff crystals without moments, the gap's dE/d ln V was on average 1.0 eV from the measured one and its dE/dP 7 meV per GPa, though a soft crystal's error per GPa can be many times that; none of those tests used our PAW files with 4f in the core."}, "notes": ["The remaining notes are on the crystal's structure and ground state.", "Ho is calculated as trivalent, with its 4f electrons held in the core, so their moment and levels are left out. Its PAW file is pslibrary's, regenerated with an added f projector that was set by agreement with VASP."], "caution": "Some of these results are doubtful; see the notes after them.", "values": {"gap_slope_with_pressure_meV_per_GPa": null, "gap_slope_with_log_volume_eV": null, "least_direct_gap_slope_with_log_volume_eV": null, "hydrostatic_bulk_modulus_GPa": 89.6}, "structure": {"cell": {"a": 5.332, "b": 5.298, "c": 16.621}, "sites": [["Ho", "4c", 0.0126, 0.25, 0.1465], ["Ho", "4c", 0.4853, 0.25, 0.8619], ["P", "8d", 0.2066, 0.5372, 0.9973], ["S", "4c", 0.0091, 0.25, 0.3158], ["S", "4c", 0.4866, 0.25, 0.689]], "relaxed_in": "r²SCAN", "starting_structure": "a calculated one from the Materials Project"}, "ground_state": {"method": "r²SCAN", "program": "our DFT code", "energy_above_hull_meV_per_atom": 0, "band_gap_eV": 0.43, "magnetic_order_without_4f_moments": "none"}, "notes_on_the_results": {"notes": ["With 2% less and more volume (steps of 0.02 in ln V), and the shape and atoms relaxed, the pressure changes by +1.87 and −1.71 GPa, which is a bulk modulus of 89.6 GPa. Each 1% of volume changes a by 0.34%, b by 0.31% and c by 0.34%.", "The r²SCAN gap changes by −98 meV when squeezed and by +78 meV when stretched. Those make no single slope. The squeezed side alone gives a dE/d ln V of 4.90 eV and the stretched side 3.89, and neither counts as a result.", "The least direct gap changes by −96 meV when squeezed and by +78 meV when stretched. Those make no single slope. The squeezed side alone gives a dE/d ln V of 4.79 eV and the stretched side 3.89, and neither counts as a result.", "The remaining notes are on the crystal's structure and ground state.", "In r²SCAN, a gap as narrow as this crystal's is often half the real one, or less."]}, "run_times": {"this_property": ["Our DFT code, r²SCAN relaxation in a fixed cell, 6 runs (24 atoms, 100 k-points): from 17 s (2 steps) to 30 s (4 steps) on 16 vCPUs (AMD EPYC), summing to 2.4 min.", "Our DFT code, r²SCAN single point with band energies, 3 runs (24 atoms, 50 k-points): from 11 s to 18 s (both of those: bands at 34 k-points) on 16 vCPUs (AMD EPYC), summing to 43 s.", "Together these used 50 vCPU-minutes."]}}